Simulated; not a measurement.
{"formula": "Ti6BSe2", "space_group": "P-62m", "property": "relaxed structure and formation energy", "method": {"name": "r²SCAN", "program": "dft", "known_error": "On compounds other than oxides and halides in our tests, it missed measured formation enthalpies by 0.06 eV per atom and volumes by 1.6% on average. Its competing phases and elements may have used any of our builds. Put on one zero, their energies agreed within 0.13 meV per atom in nine of ten, but about one magnetic run in fifty ended in another state."}, "notes": ["A learned potential took the relaxation's first steps, and DFT finished it. No distortion of lower symmetry was looked for, except any that an order of spins or orbitals brings, so the crystal may be unstable against one.", "The hull is built from a list of measured and predicted phases of these elements, in the same method. Most of those were relaxed by a learned potential and then loosely by DFT, which in a few left the potential's cell as it was.", "In our tests the cohesive energies of 22 transition metals missed by 0.4 eV per atom on average, and a compound carries its elements' errors in proportion.", "The states at the Fermi level are averaged over about 0.1 eV.", "A label such as Ti1 counts that element's sites, in the structure's order.", "Our list of phases has no other structure of this formula, so none was compared."], "structure": {"cell": {"a": 6.677, "c": 3.431}, "sites": [["Ti", "3f", 0.3988, 0, 0], ["Ti", "3g", 0.7658, 0, 0.5], ["B", "1a", 0, 0, 0], ["Se", "2d", "1/3", "2/3", 0.5]], "relaxed_in": "r²SCAN", "before_relaxation": {"source": "a guess, made by putting other elements into another crystal's structure, and relaxing or resizing it with learned potentials", "space_group": "P-62m", "cell": {"a": 6.697, "c": 3.408}, "sites": [["Ti", "3f", 0.3915, 0, 0], ["Ti", "3g", 0.765, 0, 0.5], ["B", "1a", 0, 0, 0], ["Se", "2d", "1/3", "2/3", 0.5]]}}, "values": {"formation_energy_eV_per_atom": -0.816, "energy_above_hull_meV_per_atom": 6, "cohesive_energy_eV_per_atom": 5.19, "band_gap_eV": 0.0, "states_at_fermi_level_per_eV_per_atom": 0.77, "unenhanced_sommerfeld_coefficient_mJ_per_K2_per_mol_of_atoms": 1.82, "density_g_per_cm3": 5.72, "volume_Å3_per_atom": 14.72, "magnetic_order": "none", "dimensions_of_bonding": 3, "is_polar": false, "nearest_neighbours_Å": {"Ti–B": 2.32, "Ti–Se": 2.62}, "neighbours": {"Ti1": "1 B at 2.66 Å, 4 Se at 2.67 Å and 8 Ti (4 at 2.88, 2 at 2.99 and 2 at 3.43 Å)", "Ti2": "2 B at 2.32 Å (95° apart), 2 Se at 2.62 Å and 10 Ti (8 at 2.71 to 2.99 and 2 at 3.43 Å) [TiB₂Se₂ tetrahedron, angles 95 to 117°]", "B": "9 Ti (6 at 2.32 and 3 at 2.66 Å)", "Se": "9 Ti (3 at 2.62 and 6 at 2.67 Å)"}, "lowest_mixture_of_other_formulas": [{"formula": "Ti45Se16", "space_group": "C2/m", "share_of_atoms": 0.521, "formation_energy_eV_per_atom": -0.739, "structure_is_from": "the Materials Project"}, {"formula": "Ti2Se", "space_group": "Pnnm", "share_of_atoms": 0.256, "formation_energy_eV_per_atom": -0.927, "structure_is_from": "the Materials Project"}, {"formula": "TiB", "space_group": "Pnma", "share_of_atoms": 0.222, "formation_energy_eV_per_atom": -0.893, "structure_is_from": "the Materials Project"}], "energy_above_that_mixture_meV_per_atom": 6}, "notes_on_the_results": {"notes": ["Through its 4 Se, Ti1 shares edges with 8 Ti, and corners with 16 Ti (Ti–Se–Ti 66 to 140°). Through its 2 Se, Ti2 shares edges with 2 Ti, and corners with 12 Ti (Ti–Se–Ti 66 to 140°). That count leaves out B.", "The formation energy is relative to ω-Ti (lower in r²SCAN than its usual form), α-rhombohedral B and trigonal Se.", "The relaxed crystal is itself among the listed phases, one built by analogy with a form of Ti₆CoSe₂.", "No lower state came from starting with parallel or opposed spins."]}, "run_times": {"relaxation_and_ground_state": ["The learned potential PET-MAD, first guess at the structure, which DFT may not use (9 atoms): 12 s on 4 vCPUs (Intel Xeon).", "r²SCAN single point, 12 runs: from 10 s (9 atoms, 270 k-points, light settings) to 46 s (9 atoms, 270 k-points, spin-polarised, light settings) on 4 vCPUs (AMD EPYC), summing to 5.2 min.", "r²SCAN single point, 5 runs (18 atoms, spin-polarised, light settings): from 12 s (135 k-points) to 30 s (180 k-points) on 16 vCPUs (AMD EPYC), summing to 1.9 min.", "r²SCAN relaxation (9 atoms, 396 k-points, 6 steps): 27 s on 4 vCPUs (AMD EPYC).", "r²SCAN single point with band energies (9 atoms, 432 k-points, bands at 158 k-points): 24 s on 4 vCPUs (AMD EPYC).", "Together these used 55 vCPU-minutes."]}}